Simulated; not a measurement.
{"formula": "Y2Co2Al", "space_group": "Immm", "property": "optical response and colour of a metal", "method": {"name": "r²SCAN", "program": "dft", "known_error": "In our tests on 21 metals, its reflectance near 633 nm missed the measured one by 4 percentage points in the median, but by 19 to 28 in copper, TiN and AuAl₂, and in an earlier test by 38 in VN."}, "notes": ["The spectrum is that of independent particles, without local fields or spin–orbit coupling. The free electrons' damping isn't calculated, but taken as 0.1 eV. The transitions between bands are smeared by 0.1 eV, and their lifetimes, which would smooth peaks and dips, are left out.", "A reflectance is a flat surface's at normal incidence, and the colour is that of its mirror reflection in daylight. They and ε are means over polarisations. The film is free-standing and has that mean ε, and the sunlight is AM1.5G. The sphere is far smaller than the wavelength, and a value for a range is a mean over photon energy.", "These are the figures of the magnetic order that is given, and can change much with that order. The plasma energy and colour can be far off if the moments are false.", "The lowest plasmon is taken as the first energy at which ε₁ rises through zero with an ε₂ under 2, or under 5 if that zero is sharp. The strongest peak of energy loss can lie far higher. Over 8 eV ε₁ often grazes zero, so the plasmon can be many eV wide, and another zero could have counted. Its energy hasn't been tested against measurement.", "The remaining notes are on the crystal's structure and ground state.", "r²SCAN puts the magnetic metals Cr, Fe and Co too low in energy beside many of their compounds, so one that has been made can seem unstable, most of all where that element is among its competing phases.", "r²SCAN can give a metal moments that are too large, or that the real one lacks, and can choose the wrong order."], "caution": "The crystal's structure or ground state is in some doubt; see the notes after the results.", "structure": {"cell": {"a": 4.267, "b": 5.098, "c": 8.788}, "sites": [["Y", "4i", 0, 0, 0.3042], ["Co", "4g", 0, 0.2652, 0], ["Al", "2b", 0, 0.5, 0.5]], "relaxed_in": "r²SCAN", "starting_structure": "a calculated one, made by putting other elements into a structure from the Materials Project or the Crystallography Open Database and relaxing it with the learned potential PET-OMat"}, "values": {"unscreened_plasma_energy_of_free_electrons_eV": 3.44, "least_unscreened_plasma_energy_over_polarisations_eV": 2.76, "polarisation_of_plasmon_and_onset": "along a", "lowest_plasmon_eV": 13.96, "interband_onset_eV": null, "reflectance_percent": {"450 nm": 51, "550 nm": 51, "633 nm": 55, "650 nm": 55}, "permittivity_at_633_nm": {"ε1": -1.5, "ε2": 19}, "interband_ε2": {"0.5 eV": 40, "0.75 eV": 29, "1 eV": 31, "1.25 eV": 31, "1.5 eV": 25, "2 eV": 18, "3 eV": 12, "5 eV": 6.1}, "plasmonic_quality_−ε1/ε2_at_633_nm": 0.08, "colour_CIELAB": {"L*": 77, "a*": 2, "b*": 1, "C*": 2}, "sunlight_absorbed_by_an_opaque_piece_percent": 44, "daylight_through_a_10_nm_film_percent": 26, "width_of_hyperbolic_range_eV": 0.0, "absorption_of_a_small_sphere_in_water_um2_per_um3": {"400 to 700 nm": 17, "700 to 1350 nm": 5.2}, "mean_interband_ε2_from_800_to_2500_nm": 30}, "ground_state": {"method": "r²SCAN", "program": "dft", "energy_above_hull_meV_per_atom": 8, "magnetic_order": "ferromagnetic", "kind_of_order_is_decided_in_this_method": false}, "notes_on_the_results": {"notes": ["The free electrons' plasma energy is 3.44 eV (4.4 along a, 2.9 along b and 2.8 along c). The plasmon is given for light polarised along a, where the crystal conducts best. That polarisation's ε₁ first rises through zero at 3.14 eV, but with an ε₂ of 8.5 that is too damped to count as a plasmon. The lowest zero that is sharp, or has little loss, is the plasmon at 13.96 eV.", "For light polarised along a, the ε₂ of the transitions between bands is already over 1 at 0.3 eV, the lowest energy that is looked at, so no onset is given. A clear window, in which it stays under 1 just above the plasmon, is looked for only where the plasmon lies under 5 eV.", "At 633 nm, by axis, ε is −5.0 + 17i along a, 1.1 + 23i along b and −0.53 + 16i along c. Depending on the polarisation, it reflects 57% along a, 55% along b and 51% along c, a contrast of 7 points by the unrounded values.", "The absorption of a small sphere of it in water has no strong, clear peak between 0.5 and 5 eV, but rises to 86 μm² per μm³ by 5 eV. The sphere's plasmon needs ε₁ near −3.5 and a small ε₂.", "From 0.47 eV to 2.65 eV, ε₁ is negative for one polarisation and positive for another, and that is the widest of several such stretches. But to count as hyperbolic it has to be larger in size than ε₂ in both, and no such range is 0.05 eV wide. Within that stretch it comes nearest at 0.86 eV, where ε is −18 + 29i along a, 19 + 33i along b and 16 + 25i along c.", "The remaining notes are on the crystal's structure and ground state.", "The magnetic order is undecided, since the lowest states are too close to rank with confidence."]}, "run_times": {"this_property": ["r²SCAN single point with independent-particle optics (5 atoms, 960 k-points, 240-point k-mesh for the optics, 81 bands, k·p interpolation between the k-points, spin-polarised): 1.9 min on 4 vCPUs (AMD EPYC)."]}}